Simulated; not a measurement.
{"formula": "SrAuSb", "space_group": "P-6m2", "property": "relaxed structure and formation energy", "method": {"name": "r²SCAN+rVV10", "program": "dft"}, "notes": ["A learned potential took the relaxation's first steps, and DFT finished it. No distortion of lower symmetry was looked for, except any that an order of spins or orbitals brings, so the crystal may be unstable against one.", "The values with spin–orbit coupling rest on a further run, with no atom moved. All the others leave it out.", "The hull is built from a list of measured and predicted phases of these elements, in the same method. Most of those were relaxed by a learned potential and then loosely by DFT, which in a few left the potential's cell as it was.", "In our tests the cohesive energies of 22 transition metals missed by 0.4 eV per atom on average, and a compound carries its elements' errors in proportion.", "The states at the Fermi level are averaged over about 0.1 eV.", "The formation energy is relative to fcc Sr (ferromagnetic in r²SCAN+rVV10, unlike the real metal; the moments lower that metal by about 8 meV per Sr atom), fcc Au and rhombohedral Sb."], "values": {"formation_energy_eV_per_atom": -0.961, "energy_above_hull_meV_per_atom": 41, "cohesive_energy_eV_per_atom": 3.81, "band_gap_eV": 0.0, "states_at_fermi_level_per_eV_per_atom": 0.23, "unenhanced_sommerfeld_coefficient_mJ_per_K2_per_mol_of_atoms": 0.54, "density_g_per_cm3": 7.99, "volume_Å3_per_atom": 28.14, "magnetic_order": "none", "formation_energy_with_spin_orbit_eV_per_atom": -0.968, "band_gap_with_spin_orbit_eV": 0.0, "states_at_fermi_level_with_spin_orbit_per_eV_per_atom": 0.22, "dimensions_of_bonding": 3, "is_polar": false, "nearest_neighbours_Å": {"Au–Sb": 2.69, "Sr–Sb": 3.5}, "neighbours": {"Sr": "6 Sb at 3.50 Å and 6 Au at 3.50 Å", "Au": "3 Sb at 2.69 Å and 6 Sr at 3.50 Å", "Sb": "3 Au at 2.69 Å and 6 Sr at 3.50 Å"}, "lowest_mixture_of_other_formulas": [{"formula": "Sr3Au4Sb2", "space_group": "C2/m", "share_of_atoms": 0.75, "formation_energy_eV_per_atom": -0.886, "structure_is_from": "Alexandria"}, {"formula": "SrSb2", "space_group": "P2_1/m", "share_of_atoms": 0.25, "formation_energy_eV_per_atom": -0.818, "structure_is_from": "the Materials Project"}], "energy_above_that_mixture_meV_per_atom": -92}, "measured": ["Measured on SrSbAu (P63/mmc): volume 27.40 Å³/atom (diffraction)."], "structure": {"cell": {"a": 4.655, "c": 4.499}, "sites": [["Sr", "1a", 0, 0, 0], ["Au", "1d", "1/3", "2/3", 0.5], ["Sb", "1f", "2/3", "1/3", 0.5]], "relaxed_in": "r²SCAN+rVV10", "before_relaxation": {"source": "a calculated one from the Alexandria database", "space_group": "P-6m2", "cell": {"a": 4.714, "c": 4.566}, "sites": [["Sr", "1a", 0, 0, 0], ["Au", "1d", "1/3", "2/3", 0.5], ["Sb", "1f", "2/3", "1/3", 0.5]]}}, "notes_on_the_results": {"notes": ["The crystal lies 41 meV per atom above another structure of this formula, in space group P6_3/mmc. That structure has a formation energy of −1.002 eV per atom and 27.7 Å³ per atom, and is listed with 6 atoms in its primitive cell. On its own mesh of k-points, that structure's gap is zero in r²SCAN+rVV10.", "No lower state came from starting with parallel spins.", "Its electrons could fill whole bands, but these overlap the next by at least 0.93 eV."], "on_the_method": {"known_error": "On compounds with a large volume per atom in our tests, it missed measured formation enthalpies by 0.06 eV per atom and volumes by 1.7% on average. Its competing phases and elements may have used any of our builds. Put on one zero, their energies agreed within 0.13 meV per atom in nine of ten, but about one magnetic run in fifty ended in another state."}}, "run_times": {"relaxation_and_ground_state": ["The learned potential PET-MAD, first guess at the structure, which DFT may not use (3 atoms): 14 s on 4 vCPUs (AMD EPYC).", "r²SCAN+rVV10 single point, 4 runs (3 atoms): from 7 s (5×5×5 k-mesh, spin-polarised) to 23 s (8×8×8 k-mesh, spin-polarised, light settings) on 4 vCPUs (Intel Xeon), summing to 58 s.", "r²SCAN+rVV10 relaxation (3 atoms, 8×8×8 k-mesh, 5 steps): 13 s on 4 vCPUs (Intel Xeon).", "r²SCAN+rVV10 relaxation (3 atoms, 2,940 k-points, 5 steps): 6 s on 16 vCPUs (AMD EPYC).", "r²SCAN+rVV10 single point with band energies (3 atoms, 9×9×9 k-mesh, bands at 210 k-points): 16 s on 4 vCPUs (Intel Xeon).", "r²SCAN+rVV10 single point with density of states (3 atoms, 1,911 k-points): 27 s on 4 vCPUs (Intel Xeon).", "r²SCAN+rVV10+SOC single point with density of states (3 atoms, 1,911 k-points): 26 s on 16 vCPUs (Intel Xeon).", "Together these used 17 vCPU-minutes."]}}